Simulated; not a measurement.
{"material": "amorphous Ni₄₄Pt₃₁B₁₈P₇", "nominal_atomic_percent": {"B": 18.0, "Ni": 44.0, "P": 7.0, "Pt": 31.0}, "how_its_cells_were_made": "The learned potential PET-MAD-S 1.6 cooled 6 melts of about 100 atoms (starting temperature 3700 to 4100 K) at 100 to 110 K/ps, with its pressure corrected to DFT's, to 45% of their starting temperature, and then to 300 K in a few ps. VASP, in r²SCAN at one k-point, without spin, then relaxed each glass's atoms and volume at 0 K. So fast a quench leaves more disorder than a real glass has, and the composition may really crystallise or unmix.", "cell": "Number 3 of 6. One cell's values scatter about the glass's.", "atoms_in_the_cell": {"B": 17, "Ni": 43, "P": 7, "Pt": 30}, "structure": {"method": "A learned potential's quench, relaxed in r²SCAN by VASP.", "cubic_cell_side_angstrom": 10.492, "positions_angstrom": {"B": [[9.01, 7.65, 5.26], [7.05, 0.38, 6.16], [0.14, 10.34, 10.32], [5.08, 6.96, 9.96], [2.32, 3.87, 4.31], [7.7, 2.18, 10.01], [8.7, 7.88, 8.42], [10.2, 5.19, 2.43], [3.13, 6.74, 6.39], [1.08, 1.62, 7.16], [4.59, 3.6, 8.17], [2.58, 1.49, 1.46], [8.1, 4.94, 6.12], [0.63, 10.34, 3.06], [9.6, 2.01, 4.78], [2.75, 5.03, 1.06], [2.39, 8.28, 0.87]], "Ni": [[0.97, 3.4, 8.4], [9.02, 9.12, 10.02], [3.6, 7.01, 4.33], [5.95, 6.12, 0.95], [7.27, 0.28, 9.94], [4.17, 4.54, 4.45], [1.75, 3.26, 6.15], [9.89, 9.37, 1.78], [3.44, 4.72, 6.91], [5.84, 7.81, 8.38], [5.64, 5.17, 9.1], [4.19, 9.42, 1.93], [3.8, 6.52, 8.48], [1.88, 5.58, 5.32], [10.35, 7.07, 9.36], [9.85, 2.63, 6.66], [8.32, 5.92, 2.02], [0.65, 1.77, 2.32], [3.47, 8.5, 7.34], [3.81, 8.5, 9.95], [10.48, 6.96, 1.37], [9.28, 1.05, 0.62], [1.64, 10.16, 6.97], [2.06, 6.65, 10.26], [3.66, 0.63, 10.49], [1.65, 7.95, 5.57], [7.21, 9.86, 2.15], [6.14, 8.54, 0.32], [7.79, 6.13, 4.39], [1.59, 6.68, 7.67], [7.05, 1.75, 1.48], [6.55, 0.89, 4.27], [9.02, 0.42, 5.93], [2.55, 3.26, 2.41], [9.46, 3.02, 9.74], [1.89, 5.52, 2.87], [5.12, 6.54, 6.3], [6.29, 7.67, 2.78], [5.4, 1.5, 6.46], [10.17, 9.19, 4.44], [3.39, 2.18, 4.73], [1.66, 10.12, 1.11], [2.52, 0.49, 3.15]], "P": [[10.2, 5.02, 8.98], [8.2, 7.99, 1.4], [5.49, 2.75, 4.51], [5.6, 0.16, 0.76], [3.78, 0.1, 6.78], [5.62, 6.21, 4.2], [5.5, 9.5, 3.71]], "Pt": [[7.64, 6.93, 6.78], [10.11, 0.63, 8.37], [8.05, 4.58, 8.21], [7.88, 6.72, 9.92], [10.34, 6.62, 4.06], [1.29, 1.77, 10.31], [1.4, 9.0, 9.3], [8.95, 0.84, 3.21], [0.93, 1.05, 4.98], [3.51, 9.52, 4.82], [6.39, 4.35, 2.95], [0.25, 3.79, 4.08], [7.46, 9.07, 4.9], [7.64, 1.88, 7.77], [5.16, 10.25, 8.54], [9.09, 3.38, 2.03], [3.74, 6.87, 1.74], [3.0, 4.36, 9.43], [4.55, 4.04, 1.1], [1.68, 8.36, 2.92], [7.26, 4.09, 0.29], [4.63, 1.63, 2.41], [7.65, 9.58, 7.77], [7.98, 3.31, 4.84], [5.48, 2.38, 9.59], [10.14, 8.42, 6.98], [3.1, 1.94, 8.01], [0.73, 4.5, 0.65], [10.23, 5.18, 6.6], [5.91, 4.05, 6.58]]}}, "density": {"method": "The volume that VASP's r²SCAN gave after the learned potential's quench.", "known_error": "Against 31 measured amorphous metals it was 3% high on average, and its root-mean-square error in a change was 9%.", "g_per_cm3": 12.6}, "resistivity": {"method": "Calculated by the Kubo–Greenwood formula, in r²SCAN without spin, by our plane-wave PAW DFT code, at 500 eV on a shifted 3×3×3 mesh. The formula's delta function is broadened to a half-width of 0.1 eV at 1/e of its height. The conductivity is averaged over the axes. The structure is VASP's relaxed one, with no thermal motion, so the temperature enters only by the Fermi function. Spin–orbit coupling, localisation beyond the cell, and a real sample's impurities, voids and surfaces are left out.", "known_error": "It narrowly missed our bar on 93 measured amorphous metals with under 40% of Mn, Fe and Co. It was about 10% low on average, and the root-mean-square error of the logarithm was 26% (32% among films), against 53% for one constant. By a split made afterwards, the 71 that are based on transition metals give 21% against 28%, with 83% of clearly different pairs in the right order, where our bar is 85%. All ten that measure over 300 µΩ cm came out at 0.4 to 0.7 of that. Only one of the 93 held nitrogen, and none was a boride or phosphide of an early transition metal.", "at_300_k_microohm_cm": 124.0, "at_other_broadenings_microohm_cm": {"0.05 eV": 143.0, "0.2 eV": 121.0, "0.4 eV": 131.0}, "notes_on_the_results": {"cautions": ["Among the checked alloys that were calculated at 100 to 200 µΩ cm, one constant did as well as this method (22%), so a small difference from another such alloy may not be real."]}}, "density_of_states": {"method": "Our sums over the same levels, in r²SCAN without spin, by our plane-wave PAW DFT code, each broadened by exp(−x²/s²) with s = 0.15 eV, and counting both spins.", "known_error": "It wasn't checked against measurements. A measured Sommerfeld coefficient is larger than the bare one, by the electrons' coupling to vibrations and spins.", "at_the_fermi_level_per_ev_and_atom": 0.58}, "run_times": ["r²SCAN ground state and Kubo–Greenwood sums in our DFT code (97 atoms): 197 s on 16 vCPUs (AMD EPYC)."]}